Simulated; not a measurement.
{"material": "ZrO2 with Ga on 6.25% of the cation sites and compensating vacancies on 1.56% of the O sites, as a (111) film at +2% biaxial strain", "series": ["Fluorite oxides with 2 Ga on cation sites and 1 anion vacancy, in a cell of 32 formula units, as a (111) film at +2% strain: the host changes", "ZrO2 with 2 X on cation sites and 1 anion vacancy, in a cell of 32 formula units, as a (111) film at +2% strain: the element X changes", "ZrO2 with 2 Ga on cation sites and 1 anion vacancy, in a cell of 32 formula units, as a (111) film: the strain changes", "ZrO2 with 2n Ga on cation sites and n anion vacancies, in a cell of 32 formula units, as a (111) film at +2% strain: the number n changes"], "method": "Plane-wave PAW DFT in our DFT code, with static nuclei, in a neutral periodic cell of 32 formula units, Zr30Ga2O63. Structures were searched with the learned potential PET-MAD, which also proposed the steps, and relaxed on r²SCAN+rVV10's forces at the k-point (¼, ¼, ¼). Values in r²SCAN, PBEsol and LDA are each relaxed again in that functional, on its own lattice, and HSE06's are single points on the r²SCAN+rVV10 structures. Energies, gaps and charges are taken on four k-points that include Γ, after a search for lower electronic states, which also tries spin in the main method, and in the others if the gap is narrow. A gap is between the last filled and the first empty level there, a defect's included. The smooth cutoff is centred at 570 eV, or 510 eV in HSE06. The film is a bulk cell with no surfaces, whose plane is held at this strain from the same composition's stress-free polar phase (positive is tensile). It can stretch and shear out of that plane. The polar phase's long axis is a, its polar and spacer layers alternate along b, and its polar axis is c. Space groups are those of the pure oxides. Each phase was tested for a plateau by relaxing its atoms further, towards 0.001 eV/Å, and then its cell if they moved, and any fall of over 0.5 meV per formula unit was kept. The cations are in one fixed quasi-random arrangement. Coordinations are Hoppe's effective ones, with their weighted bond lengths. PET-MAD tried each compensating vacancy or guest anion on each site in turn, separately in each stress-free phase. The search for the tetragonal phase leans against forms in which Hf and Zr lose their eighth bond, and of two searches for a sevenfold phase, one that keeps it whole is preferred to one that half collapses. Each rival phase is clamped to the same plane, in the lowest of the orientations that fit it best. The polar phase has the film's named orientation, and is listed again in its own lowest one, which is the fair match for its rivals. Lattices are in the first one's axes. The orientations that are tried follow the pure phase's shape and symmetry, so with dopants or vacancies an untried one can lie lower. The other methods keep the main one's orientations, which needn't be their lowest, as the functionals differ in how far they favour a denser one. A phase that wasn't found may last in an orientation that fits less well. Two cells' levels are lined up by the mean electrostatic potential at their O atoms. There is no vibrational, surface or interface energy.", "known_errors": ["The checks against measurements give mean differences, for r²SCAN+rVV10 unless another method is named. Our marks were set beforehand. A value's is in brackets, and changes between compositions or stresses have to be within 50% of their size, with 80% going the right way.", "The polar phase's lattice constants, against measured ones of HfO2 with Ce, Y or Zr and of ZrO2: 0.6% off on 16 values (mark 1%). This met our marks.", "The HSE06 gap, against a film of Hf0.5Zr0.5O2: 6% too high on 1 value (mark 10%). This met our marks.", "The tetragonal phase's energy over the monoclinic's at 0 K, against the heats of that change in hot HfO2 and ZrO2: 28% too high on 2 values (mark 30%); the change is 98% off. This missed our marks.", "Whether the dopants with which one lab found a high remanent polarisation (Y, La, Sr, Ba, Nd, Sm and Er) favour polar over monoclinic HfO2, at 6.25%, more than those with a low one (Al, Ga, In, Mg, Co and Ni): 42 of 42 pairs go the right way. This met our marks. The order within either group wasn't tested.", "Which way HfO2's phases move with more Y, Sr, Ba, Mg or Ce, against experiment: 5 of 6 go the right way. This met our marks. The wrong one is Mg's.", "Other dopants weren't checked, nor the effects of vacancies or strain.", "VASP's r²SCAN+rVV10 differs by 6% on 23 energies (of 36 meV per formula unit on average).", "In undoped crystals, on 33 energies (of 47 meV per formula unit on average), the differences from the RPA are 6% for r²SCAN+rVV10, 33% for r²SCAN, 13% for PBEsol, 35% for LDA and 50% for HSE06.", "A doped cell's stress-free phases are searched twice, the second time harder. So a lower form may remain.", "Another quasi-random arrangement of the dopants changed 84 energies between phases by 24% on average, and 28 meV per formula unit at most."], "doubts": ["Some of these results are doubtful; see the notes after them."], "energy_over_the_polar_phase_meV_per_formula_unit": {"monoclinic (P2₁/c)": {"r²SCAN+rVV10": 6.7, "r²SCAN": 4.2, "PBEsol": -1.3, "LDA": 5.0, "HSE06": 4.9, "methods_agree_on_the_sign": "too close to tell"}, "antipolar orthorhombic (Pbca)": {"r²SCAN+rVV10": 12.6, "r²SCAN": 18.5, "PBEsol": 12.6, "LDA": 9.5, "HSE06": 21.2, "methods_agree_on_the_sign": "yes"}, "tetragonal (P4₂/nmc)": {"HSE06": 0.2, "methods_agree_on_the_sign": "too close to tell"}, "best-oriented polar": {"r²SCAN+rVV10": 0.0, "r²SCAN": 0.0, "PBEsol": 0.0, "LDA": 0.0, "HSE06": 0.0, "methods_agree_on_the_sign": "too close to tell"}}, "lowest_of_these": {"r²SCAN+rVV10": "tetragonal", "r²SCAN": "tetragonal or polar or best-oriented polar (within 2 meV)", "PBEsol": "monoclinic or tetragonal or polar or best-oriented polar (within 2 meV)", "LDA": "tetragonal", "HSE06": "polar or best-oriented polar or tetragonal (within 2 meV)"}, "changes": {"from": "ZrO2 with Ga on 6.25% of the cation sites and compensating vacancies on 1.56% of the O sites, as a (111) film at 0% biaxial strain", "the monoclinic (P2₁/c) phase's energy over that of the polar phase in the film's named orientation, in meV per formula unit": {"methods_agree_on_the_sign": "yes", "note": "In the other case a cell that this rests on has partly collapsed towards another phase or variant."}, "the antipolar orthorhombic (Pbca) phase's energy over that of the polar phase in the film's named orientation, in meV per formula unit": {"r²SCAN+rVV10": 9.1, "r²SCAN": 10.4, "PBEsol": 8.9, "LDA": 7.4, "HSE06": 10.2, "methods_agree_on_the_sign": "yes"}, "the tetragonal (P4₂/nmc) phase's energy over that of the polar phase in the film's named orientation, in meV per formula unit": {"r²SCAN+rVV10": 0.8, "PBEsol": 0.7, "methods_agree_on_the_sign": "no"}, "the best-oriented polar phase's energy over that of the polar phase in the film's named orientation, in meV per formula unit": {"r²SCAN+rVV10": 0.0, "r²SCAN": 0.0, "PBEsol": 0.0, "LDA": 0.0, "HSE06": 0.0, "methods_agree_on_the_sign": "too close to tell"}, "the polar phase's gap, in eV": {"r²SCAN+rVV10": -0.07, "r²SCAN": -0.03, "PBEsol": -0.04, "LDA": -0.07, "HSE06": -0.05, "methods_agree_on_the_sign": "too close to tell"}, "the polar phase's last filled and first empty levels, in eV": {"HSE06": [-0.03, -0.08]}}, "phases": {"polar orthorhombic (Pca2₁)": {"search": "PET-MAD relaxed 17 starts, of which 17 kept this phase, and r²SCAN+rVV10 refined 1.", "r²SCAN+rVV10": {"a_b_c_A": [5.309, 5.083, 5.1], "angles_deg": [91.7, 91.5, 91.4], "volume_per_cation_site_A3": 34.37, "by_element": {"Ga": {"coordination": 5.0, "bond_A": 1.97, "bader_charge_e": 2.0}, "Zr": {"coordination": 6.4, "bond_A": 2.142, "bader_charge_e": 2.69}, "O": {"coordination": 3.2, "bond_A": 2.132, "bader_charge_e": -1.34}}, "mean_anion_shifts_from_fluorite_A": {"tetragonal_along_a": 0.364, "polar_along_c": 0.216, "antipolar_along_c": 0.228}, "mean_stress_in_the_plane_GPa": 4.6, "rms_shift_from_the_pure_phase_A": 0.17}, "r²SCAN": {"a_b_c_A": [5.325, 5.098, 5.111], "angles_deg": [91.7, 91.6, 91.4]}, "PBEsol": {"a_b_c_A": [5.294, 5.073, 5.088], "angles_deg": [91.7, 91.5, 91.4]}, "LDA": {"a_b_c_A": [5.243, 5.038, 5.049], "angles_deg": [91.7, 91.5, 91.4]}, "gap_eV": {"r²SCAN+rVV10": 3.96, "r²SCAN": 4.02, "PBEsol": 3.54, "LDA": 3.53, "HSE06": 5.09}, "lowest_sites_found": [{"what": "anion vacancy", "bonded_sites": ["Ga", "Zr", "Zr"], "nearest_dopant_A": 2.2}]}, "monoclinic (P2₁/c)": {"search": "PET-MAD relaxed 19 starts, of which 19 kept this phase, and r²SCAN+rVV10 refined 3.", "r²SCAN+rVV10": {"a_b_c_A": [5.137, 5.305, 4.973], "angles_deg": [90.5, 95.1, 90.8], "volume_per_cation_site_A3": 33.74, "by_element": {"Ga": {"coordination": 5.1, "bond_A": 1.993, "bader_charge_e": 1.99}, "Zr": {"coordination": 6.6, "bond_A": 2.134, "bader_charge_e": 2.68}, "O": {"bond_A": 2.123, "bader_charge_e": -1.34}}, "mean_stress_in_the_plane_GPa": -2.0}, "r²SCAN": {"a_b_c_A": [5.159, 5.315, 4.985], "angles_deg": [90.6, 95.0, 90.8]}, "PBEsol": {"a_b_c_A": [5.125, 5.301, 4.958], "angles_deg": [90.5, 95.1, 90.8]}, "LDA": {"a_b_c_A": [5.076, 5.263, 4.92], "angles_deg": [90.5, 95.1, 90.8]}, "gap_eV": {"r²SCAN+rVV10": 4.08, "r²SCAN": 4.14, "PBEsol": 3.61, "LDA": 3.61, "HSE06": 5.22}, "last_filled_and_first_empty_levels'_shifts_from_the_polar_phase_eV": {"HSE06": [-0.13, 0.0]}, "lowest_sites_found": [{"what": "anion vacancy", "bonded_sites": ["Ga", "Zr", "Zr"], "nearest_dopant_A": 2.1}]}, "antipolar orthorhombic (Pbca)": {"search": "PET-MAD relaxed 22 starts, of which 22 kept this phase, and r²SCAN+rVV10 refined 4.", "r²SCAN+rVV10": {"a_b_c_A": [5.279, 5.07, 5.121], "angles_deg": [91.6, 91.6, 91.9], "volume_per_cation_site_A3": 34.22, "by_element": {"Ga": {"coordination": 4.7, "bond_A": 1.966, "bader_charge_e": 1.99}, "Zr": {"coordination": 6.7, "bond_A": 2.156, "bader_charge_e": 2.69}, "O": {"bond_A": 2.142, "bader_charge_e": -1.34}}, "mean_stress_in_the_plane_GPa": 6.5}, "r²SCAN": {"a_b_c_A": [5.29, 5.085, 5.135], "angles_deg": [91.5, 91.7, 91.9]}, "PBEsol": {"a_b_c_A": [5.267, 5.06, 5.11], "angles_deg": [91.6, 91.6, 91.9]}, "LDA": {"a_b_c_A": [5.227, 5.022, 5.068], "angles_deg": [91.7, 91.5, 91.8]}, "gap_eV": {"r²SCAN+rVV10": 4.15, "r²SCAN": 4.15, "PBEsol": 3.63, "LDA": 3.64, "HSE06": 5.28}, "last_filled_and_first_empty_levels'_shifts_from_the_polar_phase_eV": {"HSE06": [-0.05, 0.13]}, "lowest_sites_found": [{"what": "anion vacancy", "bonded_sites": ["Ga", "Zr", "Zr"], "nearest_dopant_A": 2.2}]}, "tetragonal (P4₂/nmc)": {"search": "PET-MAD relaxed 27 starts, of which 27 kept this phase, and r²SCAN+rVV10 refined 4.", "r²SCAN+rVV10": {"a_b_c_A": [5.244, 5.103, 5.104], "angles_deg": [91.4, 92.2, 91.9], "volume_per_cation_site_A3": 34.09, "by_element": {"Ga": {"coordination": 4.1, "bond_A": 1.903, "bader_charge_e": 1.98}, "Zr": {"coordination": 6.3, "bond_A": 2.14, "bader_charge_e": 2.69}, "O": {"coordination": 3.1, "bond_A": 2.122, "bader_charge_e": -1.34}}, "mean_stress_in_the_plane_GPa": 3.4, "rms_shift_from_the_pure_phase_A": 0.22, "share_of_Hf_and_Zr_with_eight_bonds_of_those_that_vacancies_allow": 0.61}, "r²SCAN": {"a_b_c_A": [5.263, 5.112, 5.118], "angles_deg": [91.4, 92.2, 91.9]}, "PBEsol": {"a_b_c_A": [5.225, 5.093, 5.094], "angles_deg": [91.4, 92.3, 92.0]}, "LDA": {"a_b_c_A": [5.163, 5.065, 5.055], "angles_deg": [91.3, 92.4, 92.0]}, "gap_eV": {"r²SCAN+rVV10": 4.34, "r²SCAN": 4.37, "PBEsol": 3.89, "LDA": 3.95, "HSE06": 5.46}, "last_filled_and_first_empty_levels'_shifts_from_the_polar_phase_eV": {"HSE06": [-0.13, 0.25]}, "lowest_sites_found": [{"what": "anion vacancy", "bonded_sites": ["Ga", "Zr", "Zr", "Zr"]}]}, "best-oriented polar": {"search": "PET-MAD relaxed 22 starts, of which 22 kept this phase, and r²SCAN+rVV10 refined 4.", "r²SCAN+rVV10": {"a_b_c_A": [5.309, 5.083, 5.1], "angles_deg": [91.7, 91.5, 91.4], "volume_per_cation_site_A3": 34.37, "by_element": {"Ga": {"coordination": 5.0, "bond_A": 1.97, "bader_charge_e": 2.0}, "Zr": {"coordination": 6.4, "bond_A": 2.142, "bader_charge_e": 2.69}, "O": {"coordination": 3.2, "bond_A": 2.132, "bader_charge_e": -1.34}}, "mean_stress_in_the_plane_GPa": 4.6}, "r²SCAN": {"a_b_c_A": [5.325, 5.098, 5.111], "angles_deg": [91.7, 91.6, 91.4]}, "PBEsol": {"a_b_c_A": [5.294, 5.073, 5.088], "angles_deg": [91.7, 91.5, 91.4]}, "LDA": {"a_b_c_A": [5.243, 5.038, 5.049], "angles_deg": [91.7, 91.5, 91.4]}, "gap_eV": {"r²SCAN+rVV10": 3.96, "r²SCAN": 4.02, "PBEsol": 3.54, "LDA": 3.53, "HSE06": 5.09}, "last_filled_and_first_empty_levels'_shifts_from_the_polar_phase_eV": {"HSE06": [0.0, 0.0]}}, "non-polar orthorhombic (Pbcn)": {"not_found": "It wasn't found without stress, so it wasn't tried as a film."}}, "r²SCAN+rVV10_structure_of_the_polar_phase": {"cell_A": [[10.617, -0.139, -0.161], [-0.116, 10.165, -0.161], [-0.116, -0.139, 10.198]], "fractional_positions": {"Ga": "0.0055 0.0081 0.0110; 0.2258 0.4879 0.2645", "Zr": "0.0114 0.0106 0.5010; 0.9874 0.2391 0.2466; 0.9857 0.2397 0.7614; 0.0239 0.5104 0.0068; 0.0096 0.5068 0.5014; 0.9965 0.7517 0.2566; 0.9844 0.7467 0.7520; 0.2330 0.0052 0.2446; 0.2404 0.0134 0.7369; 0.2607 0.2461 0.0083; 0.2638 0.2433 0.4957; 0.2318 0.5050 0.7455; 0.2786 0.7207 0.0169; 0.2590 0.7334 0.4894; 0.5095 0.0098 0.9956; 0.5134 0.0102 0.4963; 0.4864 0.2477 0.2498; 0.4842 0.2493 0.7532; 0.5250 0.5101 0.9943; 0.5115 0.5090 0.4943; 0.4933 0.7496 0.2576; 0.4797 0.7438 0.7469; 0.7337 0.0071 0.2425; 0.7315 0.0054 0.7483; 0.7609 0.2443 0.9963; 0.7648 0.2421 0.4982; 0.7403 0.5027 0.2492; 0.7357 0.5103 0.7443; 0.7716 0.7486 0.9987; 0.7612 0.7417 0.4957", "O": "0.1375 0.1406 0.1297; 0.1114 0.1357 0.3765; 0.1403 0.1440 0.6271; 0.1032 0.1020 0.8811; 0.0716 0.3976 0.1724; 0.1784 0.4032 0.4263; 0.0644 0.4037 0.6742; 0.1770 0.3966 0.9137; 0.1653 0.6162 0.1367; 0.1049 0.6353 0.3793; 0.1357 0.6403 0.6283; 0.1203 0.6553 0.8856; 0.0833 0.8902 0.1365; 0.1659 0.8907 0.4005; 0.0730 0.9042 0.6713; 0.3876 0.1114 0.1243; 0.3613 0.1025 0.3757; 0.3869 0.1086 0.6254; 0.3525 0.1124 0.8764; 0.3200 0.3504 0.1801; 0.4307 0.3371 0.4272; 0.3187 0.3452 0.6732; 0.4304 0.3428 0.9279; 0.4172 0.6264 0.1134; 0.3559 0.5990 0.3620; 0.3839 0.6093 0.6179; 0.3678 0.6006 0.8720; 0.3276 0.8482 0.1732; 0.4228 0.8397 0.4252; 0.3142 0.8451 0.6647; 0.4011 0.8547 0.9111; 0.6378 0.1407 0.1219; 0.6119 0.1381 0.3714; 0.6385 0.1391 0.6224; 0.6025 0.1382 0.8725; 0.5728 0.4035 0.1683; 0.6780 0.4027 0.4220; 0.5664 0.4080 0.6712; 0.6822 0.4055 0.9151; 0.6606 0.6339 0.1206; 0.6117 0.6350 0.3710; 0.6351 0.6418 0.6206; 0.6142 0.6468 0.8708; 0.5716 0.9010 0.1599; 0.6689 0.8970 0.4105; 0.5643 0.9035 0.6680; 0.6738 0.9048 0.9201; 0.8892 0.1029 0.1146; 0.8613 0.1048 0.3723; 0.8901 0.1096 0.6230; 0.8467 0.1244 0.8645; 0.8221 0.3404 0.1736; 0.9277 0.3416 0.4205; 0.8199 0.3454 0.6736; 0.9327 0.3458 0.9296; 0.9075 0.6158 0.1272; 0.8612 0.6092 0.3765; 0.8842 0.6098 0.6249; 0.8664 0.6138 0.8757; 0.8272 0.8472 0.1754; 0.9240 0.8467 0.4233; 0.8186 0.8455 0.6700; 0.9327 0.8610 0.9170"}}, "notes_on_the_results": {"doubts": ["The cell that is listed as tetragonal is so only on average. It has distorted with the cell's own period, and only 61% of the Hf and Zr that could have eight bonds keep them. An undistorted tetragonal phase would lie higher."]}, "run_times": ["one phase's search with PET-MAD, and its r²SCAN+rVV10 relaxations in our DFT code, 5 runs (95 atoms): 489 to 1,131 s each on 4 vCPUs (AMD EPYC).", "one phase's search with PET-MAD, and its r²SCAN+rVV10 relaxations in our DFT code, 5 runs (95 atoms): 830 to 1,682 s each on 8 vCPUs (AMD EPYC).", "tighter r²SCAN+rVV10 relaxations of the phases in our DFT code, 6 runs (95 atoms): 51 to 123 s each on 8 vCPUs (AMD EPYC, AMD EPYC 9755).", "one phase's r²SCAN+rVV10 relaxations in our DFT code as a clamped film, with starts and steps from PET-MAD, 5 runs (95 atoms): 163 to 2,030 s each on 8 vCPUs (AMD EPYC 9755, Intel Xeon, Intel Xeon Platinum 8488C).", "r²SCAN+rVV10 single points in our DFT code, with a search for lower electronic states and Bader charges (95 atoms): 1,187 s on 8 vCPUs (AMD EPYC 9755).", "the phases, bands and saddle relaxed again in r²SCAN, in our DFT code, with steps from PET-MAD (95 atoms): 892 s on 8 vCPUs (AMD EPYC 9755).", "tighter r²SCAN relaxations of the phases in our DFT code (95 atoms): 247 s on 8 vCPUs (AMD EPYC 9755).", "r²SCAN single points in our DFT code, with a search for lower electronic states (95 atoms): 538 s on 8 vCPUs (AMD EPYC 9755).", "the phases, bands and saddle relaxed again in PBEsol, in our DFT code, with steps from PET-MAD (95 atoms): 675 s on 8 vCPUs (AMD EPYC 9755).", "tighter PBEsol relaxations of the phases in our DFT code (95 atoms): 194 s on 8 vCPUs (AMD EPYC 9755).", "PBEsol single points in our DFT code, with a search for lower electronic states (95 atoms): 104 s on 8 vCPUs (AMD EPYC 9755).", "the phases, bands and saddle relaxed again in LDA, in our DFT code, with steps from PET-MAD (95 atoms): 800 s on 8 vCPUs (AMD EPYC 9755).", "tighter LDA relaxations of the phases in our DFT code (95 atoms): 176 s on 8 vCPUs (AMD EPYC 9755).", "LDA single points in our DFT code, with a search for lower electronic states (95 atoms): 152 s on 8 vCPUs (AMD EPYC 9755).", "HSE06 single points in our DFT code, with a search for lower electronic states (95 atoms): 53 s on one H100."]}